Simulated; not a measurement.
{"formula": "Hf5Zn", "space_group": "P4/mmm", "property": "plasma frequency and Fermi velocity", "method": {"name": "r²SCAN", "program": "The DFT code and BoltzTraP2 26.3.1", "known_error": "In our tests on 28 metals, its plasma frequencies missed the measured ones by 13% in the median and were mostly too high, most of all in the magnets Fe and FeSn, at 1.7 and 2.6 times the measured."}, "notes": ["BoltzTraP2 interpolated the bands from 1012 irreducible k-points. The sums over the Fermi surface are at 300 K, without spin–orbit coupling. The plasma frequency is Drude's, unscreened. All electrons are taken to have one mean free path λ, which isn't calculated. Correlations that make electrons heavier are left out."], "structure": {"cell": {"a": 3.191, "c": 12.372}, "sites": [["Hf", "1a", 0, 0, 0], ["Hf", "2g", 0, 0, 0.3551], ["Hf", "2h", 0.5, 0.5, 0.1821], ["Zn", "1d", 0.5, 0.5, 0.5]], "relaxed_in": "r²SCAN", "starting_structure": "a calculated one from the Alexandria database"}, "values": {"plasma_frequency_eV": 4.1, "rms_fermi_velocity_1e5_m_per_s": 3.45, "resistivity_times_mean_free_path_1e-16_ohm_m2": 11.0, "lowest_plasma_frequency_eV": 2.93, "highest_plasma_frequency_eV": 4.58, "resistivity_times_mean_free_path_along_best_axis_1e-16_ohm_m2": 9.02, "resistivity_times_mean_free_path_along_worst_axis_1e-16_ohm_m2": 20.0}, "ground_state": {"method": "r²SCAN", "program": "dft", "energy_above_hull_meV_per_atom": 49, "magnetic_order": "none"}, "notes_on_the_results": {"notes": ["The plasma frequency is 4.58 eV in the ab plane and 2.93 along c, with a root mean square of 4.10. On their own k-mesh, these sums have 1.14 states per eV and atom at the Fermi level.", "The resistivity times λ is 9.02 × 10⁻¹⁶ Ω m² in the ab plane and 20.0 along c, with a harmonic mean of 11.0."]}, "run_times": {"this_property": ["r²SCAN single point with band energies, 2 runs (6 atoms, 392 k-points): 20 s (bands at 72 k-points) and 23 s (bands at 180 k-points) on 4 vCPUs (AMD EPYC).", "r²SCAN single point with band energies, 5 runs (6 atoms, 392 k-points): from 9 s (bands at 320 k-points) to 20 s (bands at 1,012 k-points) on 16 vCPUs (AMD EPYC), summing to 72 s.", "BoltzTraP2, band interpolation and Boltzmann transport, 4 runs (6 atoms, 7 bands): from 5 s (72 irreducible k-points) to 10 s (1,012 irreducible k-points) on 4 vCPUs (AMD EPYC), summing to 26 s.", "Together these used 24 vCPU-minutes."]}}